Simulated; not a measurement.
{"material": "amorphous Hf₀.₉In₀.₁O₁.₉₅ on Si", "family": "amorphous insulators on silicon, germanium and other cubic channels", "design": {"channel": "Si", "host": "Hf", "guest": "In", "share": 0.1, "nitrogen": 0}, "what": "one periodic stack of amorphous Hf₀.₉In₀.₁O₁.₉₅ and Si(001), with two interfaces", "formula": "Hf34In4O90Si88", "method": "A stack is periodic, with two abrupt interfaces on Si(001), and has no native oxide, interlayer, hydrogen or fixed charge. The insulator has just enough extra anions to take the electrons of the faces' cut bonds. The insulator was melted and quenched between the faces by the learned potential PET-MAD, with every mass set to 25 u, under restraints that keep the channel whole, its back bonds free of anions, the anions apart and the film unpolarised. Then r²SCAN relaxed it for up to about eight steps at one k-point, with the channel's inner planes held, and lined up the two sides by the potentials at their atoms. The insulator's edges are medians over 6 cells of the glass alone, which PET-MAD quenched and r²SCAN relaxed. They are from PBE0 with 1/ε∞ of exact exchange, in one snapshot of PET-MAD's zero-point and 300 K vibrations. The channel's edges are HSE06's at r²SCAN's lattice, with the valence edge raised as spin–orbit coupling raises r²SCAN's. The code is our DFT code, but for the channel's lattice and spin–orbit shift and the glass's ε∞, which are VASP's.", "check_against_measurements": {"summary": "This method failed its check, against internal photoemission from one group on 12 channels and photoemission from seven groups on silicon. Between channels, a change in the insulator's conduction edge over the channel's valence edge was 0.68 eV off (root mean square), where 0.5 was allowed and predicting no change gives 0.70. A change of insulator was 0.69 eV off for electrons, against 0.64, and 0.87 for holes, against 0.92. Without silica, both were about twice as far off as predicting no change. Against internal photoemission, the conduction edges of insulators other than silica lay 0.5 eV too low on silicon, on average, and 0.5 eV too high on germanium. Barriers for holes were 0.7 eV too high on average, and Al₂O₃'s and HfO₂'s on silicon 0.9 to 2.3 eV too high. Nine of the alloy channels weren't compared, SiGe among them. The channel's gap, which the barrier for electrons subtracts, is unchecked, as are the density, the permittivity and the bonds.", "properties": {}}, "caveats": ["The potential feels no long-range field, and it sets where the ions near the interface end up, and so the interface's dipole. Melting eight pairs again in r²SCAN moved their mean barriers by up to 0.7 eV, and the standard errors leave that out.", "A stack has a gap if r²SCAN gives it over 0.3 eV at its one k-point. The others are averaged in, and the mean is unsound if they are the majority.", "By our own rule, a cell is partly crystallised if its cations' strongest Bragg peak is over half a perfect crystal's. Glassy ones have 0.15 to 0.4 of it, and some lie between.", "The hybrid's gaps of these glasses can miss those of real films by about 2 eV either way. Silica's is 9.9 eV against a measured 8.9 (Afanas'ev and Stesmans, 2000)."], "against_photoemission": "This very pair wasn't compared. In the check's HfO₂ on Si, the insulator's conduction edge over the channel's valence edge is 0.65 eV below the median of 3 series of measurements (whose values span 0.1 eV), and the barrier for holes is 1.12 eV above the median of 6 series of measurements (whose values span 0.6 eV). In the check's Hf₀.₉Si₀.₁O₂ on Si, the insulator's conduction edge over the channel's valence edge is 0.25 eV below one group's measured value, and the barrier for holes is 0.63 eV above one group's measured value. This design may miss by another amount.", "this_stack": {"electron_barrier_ev": 1.937, "hole_barrier_ev": 2.648, "r2scan_gap_at_one_k_point_ev": 0.354}, "mean_of_all_stacks": {"electron_barrier_ev": 1.417, "hole_barrier_ev": 3.167, "percent_with_a_gap": 50.0}, "partly_crystallised": false, "strongest_bragg_peak_of_the_cations": 0.224, "mean_atom_of_the_channel_faces": {"bonds_to_insulator_anions": 2.0, "bonds_to_insulator_cations": 0.0, "bonds_along_the_face": 0.0, "share_with_under_four_bonds": 0.0}, "largest_force_left_ev_angstrom": 0.101, "quench_ps": 13.8, "structure_from_learned_potential": {"lattice_angstrom": [[10.88, 0.0, 0.0], [0.0, 10.88, 0.0], [0.0, 0.0, 30.54]], "sites_fractional": [["Si", 0.0226, 0.0119, 0.4488], ["Si", 0.2233, 0.2305, 0.449], ["Si", 0.9693, 0.4749, 0.4398], ["Si", 0.268, 0.7679, 0.4469], ["Si", 0.4826, 0.9703, 0.4479], ["Si", 0.7659, 0.2663, 0.4471], ["Si", 0.5104, 0.5119, 0.4486], ["Si", 0.7265, 0.713, 0.4486], ["Si", 0.1224, 0.369, 0.4007], ["Si", 0.3753, 0.1239, 0.4053], ["Si", 0.1239, 0.8719, 0.4015], ["Si", 0.3724, 0.6212, 0.4026], ["Si", 0.6206, 0.372, 0.4025], ["Si", 0.8744, 0.1189, 0.4041], ["Si", 0.6269, 0.867, 0.4038], ["Si", 0.8647, 0.6193, 0.3978], ["Si", 0.9958, 0.2449, 0.3567], ["Si", 0.2506, 0.9998, 0.3577], ["Si", 0.9975, 0.7482, 0.3571], ["Si", 0.2476, 0.4981, 0.3575], ["Si", 0.4972, 0.2466, 0.3581], ["Si", 0.749, 0.9967, 0.3586], ["Si", 0.4986, 0.7469, 0.3574], ["Si", 0.7416, 0.4941, 0.355], ["Si", 0.125, 0.125, 0.3117], ["Si", 0.375, 0.375, 0.3117], ["Si", 0.125, 0.625, 0.3117], ["Si", 0.375, 0.875, 0.3117], ["Si", 0.625, 0.125, 0.3117], ["Si", 0.875, 0.375, 0.3117], ["Si", 0.625, 0.625, 0.3117], ["Si", 0.875, 0.875, 0.3117], ["Si", 0.0, 0.0, 0.2672], ["Si", 0.25, 0.25, 0.2672], ["Si", 0.0, 0.5, 0.2672], ["Si", 0.25, 0.75, 0.2672], ["Si", 0.5, 0.0, 0.2672], ["Si", 0.75, 0.25, 0.2672], ["Si", 0.5, 0.5, 0.2672], ["Si", 0.75, 0.75, 0.2672], ["Si", 0.125, 0.375, 0.2226], ["Si", 0.375, 0.125, 0.2226], ["Si", 0.125, 0.875, 0.2226], ["Si", 0.375, 0.625, 0.2226], ["Si", 0.625, 0.375, 0.2226], ["Si", 0.875, 0.125, 0.2226], ["Si", 0.625, 0.875, 0.2226], ["Si", 0.875, 0.625, 0.2226], ["Si", 0.0, 0.25, 0.1781], ["Si", 0.25, 0.0, 0.1781], ["Si", 0.0, 0.75, 0.1781], ["Si", 0.25, 0.5, 0.1781], ["Si", 0.5, 0.25, 0.1781], ["Si", 0.75, 0.0, 0.1781], ["Si", 0.5, 0.75, 0.1781], ["Si", 0.75, 0.5, 0.1781], ["Si", 0.125, 0.125, 0.1336], ["Si", 0.375, 0.375, 0.1336], ["Si", 0.125, 0.625, 0.1336], ["Si", 0.375, 0.875, 0.1336], ["Si", 0.625, 0.125, 0.1336], ["Si", 0.875, 0.375, 0.1336], ["Si", 0.625, 0.625, 0.1336], ["Si", 0.875, 0.875, 0.1336], ["Si", 0.0031, 0.9984, 0.0885], ["Si", 0.2471, 0.2501, 0.0889], ["Si", 0.0013, 0.4994, 0.0881], ["Si", 0.2499, 0.7521, 0.0871], ["Si", 0.4961, 0.0031, 0.0888], ["Si", 0.7502, 0.2525, 0.0883], ["Si", 0.5001, 0.5007, 0.0903], ["Si", 0.7503, 0.7528, 0.0895], ["Si", 0.1206, 0.3701, 0.0428], ["Si", 0.3686, 0.1236, 0.0435], ["Si", 0.1268, 0.8765, 0.0405], ["Si", 0.3812, 0.6273, 0.0449], ["Si", 0.6224, 0.3779, 0.0446], ["Si", 0.8809, 0.1296, 0.0455], ["Si", 0.6247, 0.882, 0.046], ["Si", 0.8835, 0.6341, 0.0453], ["Si", 0.0179, 0.2239, 0.9946], ["Si", 0.2318, 0.019, 0.9948], ["Si", 0.9752, 0.7815, 0.9952], ["Si", 0.2675, 0.4835, 0.0045], ["Si", 0.4719, 0.2718, 0.0022], ["Si", 0.7669, 0.9931, 0.0037], ["Si", 0.5297, 0.7346, 0.0019], ["Si", 0.7358, 0.5284, 0.0062], ["Hf", 0.007, 0.5768, 0.7205], ["O", 0.852, 0.4766, 0.7034], ["O", 0.6633, 0.6163, 0.6615], ["Hf", 0.8138, 0.7542, 0.7728], ["O", 0.8979, 0.8346, 0.8269], ["O", 0.0626, 0.099, 0.7913], ["O", 0.617, 0.0938, 0.6884], ["O", 0.546, 0.0008, 0.495], ["O", 0.0055, 0.6165, 0.6537], ["In", 0.2224, 0.8332, 0.6792], ["O", 0.7548, 0.1501, 0.8186], ["O", 0.5593, 0.0253, 0.5992], ["Hf", 0.8855, 0.7873, 0.8927], ["Hf", 0.4746, 0.6169, 0.6221], ["Hf", 0.1503, 0.2617, 0.7556], ["Hf", 0.9023, 0.0225, 0.8129], ["O", 0.1482, 0.3525, 0.8247], ["O", 0.6541, 0.3172, 0.7603], ["O", 0.8616, 0.1643, 0.6357], ["Hf", 0.684, 0.3406, 0.8243], ["Hf", 0.5181, 0.918, 0.8163], ["O", 0.511, 0.2283, 0.9532], ["In", 0.3638, 0.3656, 0.5405], ["O", 0.3272, 0.3946, 0.8908], ["O", 0.5806, 0.0033, 0.8705], ["O", 0.1923, 0.6272, 0.7422], ["O", 0.6159, 0.616, 0.4599], ["O", 0.3778, 0.9659, 0.6584], ["O", 0.2345, 0.3712, 0.5932], ["O", 0.6496, 0.6457, 0.9897], ["O", 0.6959, 0.3396, 0.6666], ["O", 0.291, 0.3896, 0.7568], ["O", 0.0712, 0.6139, 0.5634], ["Hf", 0.7169, 0.0891, 0.8969], ["O", 0.7715, 0.8776, 0.648], ["O", 0.3745, 0.8706, 0.4573], ["O", 0.5119, 0.7468, 0.8675], ["O", 0.0003, 0.7532, 0.9438], ["O", 0.8284, 0.7055, 0.5846], ["Hf", 0.824, 0.7035, 0.6503], ["O", 0.1269, 0.1178, 0.4573], ["O", 0.0702, 0.2425, 0.6931], ["O", 0.1254, 0.122, 0.9822], ["O", 0.506, 0.2969, 0.8427], ["O", 0.9497, 0.2704, 0.9502], ["O", 0.973, 0.1923, 0.5451], ["O", 0.6868, 0.24, 0.5863], ["Hf", 0.3731, 0.0455, 0.5978], ["O", 0.7836, 0.7373, 0.4985], ["In", 0.6938, 0.8203, 0.5559], ["Hf", 0.21, 0.5412, 0.8972], ["O", 0.7035, 0.2837, 0.895], ["Hf", 0.6526, 0.4828, 0.7107], ["O", 0.2523, 0.2873, 0.4953], ["O", 0.3578, 0.5527, 0.8239], ["O", 0.8907, 0.7346, 0.7132], ["O", 0.1424, 0.8491, 0.8065], ["O", 0.4537, 0.4595, 0.4923], ["Hf", 0.2109, 0.2547, 0.6479], ["O", 0.8584, 0.191, 0.7319], ["O", 0.757, 0.9995, 0.562], ["O", 0.5293, 0.0436, 0.7676], ["O", 0.0033, 0.5614, 0.4804], ["Hf", 0.5386, 0.631, 0.802], ["O", 0.3694, 0.3787, 0.9902], ["O", 0.2669, 0.7182, 0.8969], ["Hf", 0.894, 0.2984, 0.6825], ["O", 0.8588, 0.388, 0.8422], ["O", 0.7072, 0.2175, 0.4926], ["Hf", 0.5477, 0.3152, 0.6256], ["In", 0.0485, 0.0293, 0.5559], ["Hf", 0.3407, 0.5239, 0.7116], ["Hf", 0.2113, 0.7616, 0.5575], ["O", 0.9934, 0.3708, 0.6237], ["O", 0.8705, 0.8893, 0.9927], ["O", 0.2189, 0.7249, 0.4941], ["O", 0.3045, 0.9667, 0.7436], ["O", 0.2036, 0.4517, 0.6735], ["O", 0.4946, 0.5248, 0.7502], ["O", 0.7945, 0.4749, 0.962], ["Hf", 0.9092, 0.6099, 0.5338], ["O", 0.8773, 0.0144, 0.8797], ["O", 0.8165, 0.6179, 0.8875], ["O", 0.6475, 0.7939, 0.8019], ["O", 0.7166, 0.0598, 0.9602], ["O", 0.945, 0.6184, 0.7827], ["O", 0.2784, 0.1928, 0.7098], ["Hf", 0.335, 0.3596, 0.8204], ["O", 0.2883, 0.6318, 0.5991], ["O", 0.35, 0.9507, 0.8489], ["O", 0.8437, 0.4548, 0.5516], ["O", 0.5489, 0.7354, 0.5836], ["Hf", 0.6183, 0.1191, 0.5379], ["O", 0.0736, 0.86, 0.5788], ["Hf", 0.2384, 0.6978, 0.8005], ["O", 0.2917, 0.1833, 0.7991], ["Hf", 0.1288, 0.5151, 0.6147], ["O", 0.4532, 0.1975, 0.5583], ["O", 0.4921, 0.7732, 0.9524], ["O", 0.2071, 0.5448, 0.9619], ["Hf", 0.418, 0.0741, 0.7072], ["O", 0.8717, 0.3699, 0.4574], ["O", 0.7017, 0.6036, 0.7622], ["Hf", 0.6335, 0.6573, 0.9051], ["Hf", 0.2316, 0.0059, 0.7997], ["O", 0.4096, 0.7712, 0.7896], ["O", 0.0327, 0.4119, 0.7557], ["O", 0.1934, 0.1139, 0.6061], ["Hf", 0.3774, 0.8492, 0.9064], ["O", 0.493, 0.4523, 0.5876], ["O", 0.9894, 0.9545, 0.4951], ["O", 0.0367, 0.4644, 0.8955], ["O", 0.4839, 0.4486, 0.6719], ["Hf", 0.8745, 0.3996, 0.9118], ["Hf", 0.5054, 0.3569, 0.9073], ["Hf", 0.7202, 0.0416, 0.632], ["O", 0.7267, 0.8208, 0.9151], ["Hf", 0.0108, 0.4741, 0.8203], ["O", 0.2959, 0.9579, 0.9522], ["Hf", 0.8726, 0.2936, 0.5798], ["Hf", 0.6993, 0.1257, 0.7487], ["O", 0.3214, 0.9061, 0.5628], ["O", 0.5437, 0.5138, 0.9311], ["O", 0.4063, 0.207, 0.6451], ["O", 0.7981, 0.9606, 0.7633], ["O", 0.3881, 0.6749, 0.6776], ["O", 0.1218, 0.6105, 0.8418], ["O", 0.6204, 0.5146, 0.8466]]}, "structure_after_r2scan": {"lattice_angstrom": [[10.88, 0.0, 0.0], [0.0, 10.88, 0.0], [0.0, 0.0, 30.54]], "sites_fractional": [["Si", 0.015, 0.0137, 0.4411], ["Si", 0.2192, 0.2246, 0.4497], ["Si", 0.9694, 0.4777, 0.4413], ["Si", 0.2693, 0.7697, 0.4464], ["Si", 0.4861, 0.9693, 0.4469], ["Si", 0.7665, 0.2668, 0.4465], ["Si", 0.5104, 0.5104, 0.4489], ["Si", 0.7265, 0.7136, 0.4513], ["Si", 0.1232, 0.3706, 0.4019], ["Si", 0.3753, 0.1235, 0.4053], ["Si", 0.1264, 0.8705, 0.3991], ["Si", 0.3725, 0.6209, 0.4022], ["Si", 0.6203, 0.3723, 0.4018], ["Si", 0.871, 0.1256, 0.3994], ["Si", 0.6303, 0.8655, 0.4033], ["Si", 0.8652, 0.6232, 0.399], ["Si", 0.9985, 0.2497, 0.3564], ["Si", 0.2525, 0.0007, 0.3575], ["Si", 0.997, 0.7475, 0.3567], ["Si", 0.2476, 0.4976, 0.3576], ["Si", 0.4966, 0.2466, 0.358], ["Si", 0.7477, 0.9961, 0.3574], ["Si", 0.4995, 0.7467, 0.3579], ["Si", 0.7434, 0.4961, 0.3561], ["Si", 0.125, 0.125, 0.3117], ["Si", 0.375, 0.375, 0.3117], ["Si", 0.125, 0.625, 0.3117], ["Si", 0.375, 0.875, 0.3117], ["Si", 0.625, 0.125, 0.3117], ["Si", 0.875, 0.375, 0.3117], ["Si", 0.625, 0.625, 0.3117], ["Si", 0.875, 0.875, 0.3117], ["Si", 0.0, 0.0, 0.2672], ["Si", 0.25, 0.25, 0.2672], ["Si", 0.0, 0.5, 0.2672], ["Si", 0.25, 0.75, 0.2672], ["Si", 0.5, 0.0, 0.2672], ["Si", 0.75, 0.25, 0.2672], ["Si", 0.5, 0.5, 0.2672], ["Si", 0.75, 0.75, 0.2672], ["Si", 0.125, 0.375, 0.2226], ["Si", 0.375, 0.125, 0.2226], ["Si", 0.125, 0.875, 0.2226], ["Si", 0.375, 0.625, 0.2226], ["Si", 0.625, 0.375, 0.2226], ["Si", 0.875, 0.125, 0.2226], ["Si", 0.625, 0.875, 0.2226], ["Si", 0.875, 0.625, 0.2226], ["Si", 0.0, 0.25, 0.1781], ["Si", 0.25, 0.0, 0.1781], ["Si", 0.0, 0.75, 0.1781], ["Si", 0.25, 0.5, 0.1781], ["Si", 0.5, 0.25, 0.1781], ["Si", 0.75, 0.0, 0.1781], ["Si", 0.5, 0.75, 0.1781], ["Si", 0.75, 0.5, 0.1781], ["Si", 0.125, 0.125, 0.1336], ["Si", 0.375, 0.375, 0.1336], ["Si", 0.125, 0.625, 0.1336], ["Si", 0.375, 0.875, 0.1336], ["Si", 0.625, 0.125, 0.1336], ["Si", 0.875, 0.375, 0.1336], ["Si", 0.625, 0.625, 0.1336], ["Si", 0.875, 0.875, 0.1336], ["Si", 0.0029, 0.9995, 0.0889], ["Si", 0.2497, 0.2475, 0.0882], ["Si", 0.0008, 0.499, 0.0885], ["Si", 0.2502, 0.7529, 0.088], ["Si", 0.4963, 0.0035, 0.0885], ["Si", 0.7508, 0.2521, 0.0885], ["Si", 0.5006, 0.5007, 0.0909], ["Si", 0.752, 0.7505, 0.0894], ["Si", 0.1214, 0.3707, 0.0437], ["Si", 0.3721, 0.123, 0.0408], ["Si", 0.1297, 0.8796, 0.0416], ["Si", 0.382, 0.6289, 0.0462], ["Si", 0.622, 0.3775, 0.0453], ["Si", 0.8826, 0.1314, 0.0454], ["Si", 0.6289, 0.8836, 0.0467], ["Si", 0.8832, 0.6301, 0.0438], ["Si", 0.0198, 0.2281, 0.9953], ["Si", 0.2292, 0.0201, 0.9932], ["Si", 0.981, 0.7816, 0.9982], ["Si", 0.2698, 0.4845, 0.007], ["Si", 0.4753, 0.2765, 0.0008], ["Si", 0.7727, 0.9916, 0.004], ["Si", 0.5292, 0.7382, 0.0044], ["Si", 0.731, 0.5258, 0.0055], ["Hf", 0.0335, 0.5684, 0.7237], ["O", 0.8796, 0.4627, 0.7086], ["O", 0.7023, 0.6229, 0.6731], ["Hf", 0.8386, 0.732, 0.7797], ["O", 0.9185, 0.8216, 0.8315], ["O", 0.0861, 0.0868, 0.7906], ["O", 0.636, 0.0894, 0.6899], ["O", 0.554, 0.9963, 0.4929], ["O", 0.0216, 0.6157, 0.657], ["In", 0.2425, 0.8321, 0.6812], ["O", 0.79, 0.1512, 0.8185], ["O", 0.5799, 0.0042, 0.5949], ["Hf", 0.8976, 0.7881, 0.8981], ["Hf", 0.4612, 0.6091, 0.6204], ["Hf", 0.1725, 0.2492, 0.7555], ["Hf", 0.9284, 0.0096, 0.8158], ["O", 0.167, 0.3235, 0.8241], ["O", 0.6764, 0.3034, 0.7599], ["O", 0.8734, 0.1641, 0.6324], ["Hf", 0.7074, 0.3373, 0.8234], ["Hf", 0.5451, 0.9057, 0.8191], ["O", 0.5256, 0.2462, 0.9519], ["In", 0.3698, 0.3516, 0.5409], ["O", 0.3423, 0.3839, 0.8892], ["O", 0.6168, 0.0052, 0.8673], ["O", 0.2163, 0.627, 0.7466], ["O", 0.6149, 0.6155, 0.4585], ["O", 0.4063, 0.9578, 0.66], ["O", 0.2461, 0.3669, 0.595], ["O", 0.6462, 0.6468, 0.9898], ["O", 0.7176, 0.3449, 0.6662], ["O", 0.3132, 0.3816, 0.7566], ["O", 0.0713, 0.6078, 0.5654], ["Hf", 0.7418, 0.0937, 0.8979], ["O", 0.7947, 0.8863, 0.6492], ["O", 0.3755, 0.872, 0.4558], ["O", 0.5337, 0.7474, 0.871], ["O", 0.0146, 0.7497, 0.9474], ["O", 0.8326, 0.7032, 0.5889], ["Hf", 0.8497, 0.7119, 0.6554], ["O", 0.12, 0.1125, 0.4564], ["O", 0.0929, 0.2443, 0.6919], ["O", 0.1239, 0.1247, 0.9802], ["O", 0.5284, 0.2964, 0.8403], ["O", 0.9479, 0.2841, 0.9531], ["O", 0.9673, 0.1917, 0.5407], ["O", 0.6902, 0.2325, 0.5865], ["Hf", 0.3858, 0.0326, 0.599], ["O", 0.7783, 0.7346, 0.5017], ["In", 0.695, 0.8194, 0.5634], ["Hf", 0.2296, 0.5292, 0.9011], ["O", 0.7234, 0.2846, 0.8937], ["Hf", 0.6823, 0.4807, 0.7143], ["O", 0.2517, 0.282, 0.4955], ["O", 0.3887, 0.538, 0.8221], ["O", 0.9117, 0.7271, 0.7197], ["O", 0.1646, 0.8422, 0.8118], ["O", 0.4528, 0.453, 0.4915], ["Hf", 0.2409, 0.2504, 0.6499], ["O", 0.8758, 0.1702, 0.7254], ["O", 0.7787, 0.9948, 0.5601], ["O", 0.5547, 0.0259, 0.768], ["O", 0.0003, 0.5627, 0.4822], ["Hf", 0.5589, 0.6176, 0.8069], ["O", 0.3653, 0.3765, 0.9917], ["O", 0.284, 0.7089, 0.8904], ["Hf", 0.9144, 0.2923, 0.6811], ["O", 0.8766, 0.391, 0.8432], ["O", 0.7093, 0.2148, 0.4915], ["Hf", 0.5653, 0.324, 0.6284], ["In", 0.9707, 0.0075, 0.544], ["Hf", 0.359, 0.5263, 0.7151], ["Hf", 0.2033, 0.7611, 0.5565], ["O", 0.9956, 0.3749, 0.6215], ["O", 0.8774, 0.8898, 0.9915], ["O", 0.2195, 0.7264, 0.4933], ["O", 0.3236, 0.9517, 0.7441], ["O", 0.2204, 0.4586, 0.6749], ["O", 0.5219, 0.5349, 0.7487], ["O", 0.7645, 0.4764, 0.9568], ["Hf", 0.9073, 0.61, 0.5368], ["O", 0.8978, 0.0057, 0.8826], ["O", 0.8354, 0.6143, 0.8922], ["O", 0.6685, 0.777, 0.8021], ["O", 0.7235, 0.0588, 0.9602], ["O", 0.9751, 0.6045, 0.7863], ["O", 0.3029, 0.182, 0.7103], ["Hf", 0.3539, 0.3453, 0.8206], ["O", 0.2877, 0.6282, 0.597], ["O", 0.3764, 0.9475, 0.8504], ["O", 0.8379, 0.4539, 0.5503], ["O", 0.5541, 0.7244, 0.5875], ["Hf", 0.6229, 0.1132, 0.5372], ["O", 0.0575, 0.8591, 0.5659], ["Hf", 0.2637, 0.6922, 0.8069], ["O", 0.3213, 0.1704, 0.7966], ["Hf", 0.135, 0.5094, 0.6162], ["O", 0.4546, 0.1763, 0.5542], ["O", 0.492, 0.7834, 0.9557], ["O", 0.2131, 0.5506, 0.9644], ["Hf", 0.4418, 0.0623, 0.7101], ["O", 0.8717, 0.3703, 0.4557], ["O", 0.733, 0.5665, 0.7753], ["Hf", 0.6449, 0.6527, 0.912], ["Hf", 0.2555, 0.9966, 0.8007], ["O", 0.433, 0.7612, 0.7933], ["O", 0.0614, 0.4024, 0.7569], ["O", 0.2232, 0.1085, 0.6132], ["Hf", 0.3831, 0.845, 0.9075], ["O", 0.4971, 0.4447, 0.586], ["O", 0.9481, 0.9474, 0.4807], ["O", 0.0557, 0.4545, 0.8968], ["O", 0.5017, 0.4587, 0.6708], ["Hf", 0.8814, 0.4145, 0.9112], ["Hf", 0.5276, 0.3726, 0.9046], ["Hf", 0.7308, 0.0454, 0.634], ["O", 0.737, 0.8148, 0.9196], ["Hf", 0.038, 0.4545, 0.8219], ["O", 0.2869, 0.9542, 0.9499], ["Hf", 0.8759, 0.2937, 0.5785], ["Hf", 0.7245, 0.1141, 0.7516], ["O", 0.3256, 0.8908, 0.5671], ["O", 0.5141, 0.5309, 0.9315], ["O", 0.4364, 0.2049, 0.645], ["O", 0.8209, 0.9506, 0.7684], ["O", 0.3919, 0.6757, 0.6772], ["O", 0.1548, 0.5817, 0.8418], ["O", 0.634, 0.504, 0.8571]]}, "definitions": "The barrier for holes is the channel's valence edge less the insulator's, and that for electrons is the insulator's conduction edge less the channel's. By our own rule, the glass's valence edge passes over one filled level for every 20 anions, which in oxides usually puts it 0.2 to 0.7 eV under the highest, and with nitrogen can put it further. Its conduction edge passes over up to as many empty levels that are spread over fewer than ten atoms.", "run_times": ["r²SCAN and HSE06 on the channel's crystal in our DFT code (8 atoms): 26 s on 16 vCPUs (Intel Xeon).", "melt, quench and vibrations of the glass with PET-MAD, 6 runs (106 atoms): 1,585 to 1,782 s each on 4 vCPUs (AMD EPYC, Intel Xeon).", "r²SCAN relaxation of the glass in our DFT code, 6 runs (106 atoms): 212 to 595 s each on 16 vCPUs (AMD EPYC).", "levels of the glass in our DFT code, once with HSE06 and twice with dielectric-dependent PBE0, 6 runs (106 atoms): 540 to 1,050 s each on 16 vCPUs (AMD EPYC).", "melt and quench of the insulator on the channel with PET-MAD, 10 runs (216 atoms): 1,036 to 1,395 s each on 16 vCPUs (AMD EPYC).", "r²SCAN relaxation of the stack in our DFT code, 10 runs (216 atoms): 170 to 409 s each on 16 vCPUs (AMD EPYC, Intel Xeon)."]}